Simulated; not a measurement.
{"formula": "YbBi2O4Cl", "space_group": "P4/mmm", "property": "electronic permittivity and Born charges", "method": {"name": "HSE06 perturbation theory, with the ions held, on the structure from r²SCAN, in its magnetic order and averaged over that order's domains", "program": "dft", "known_error": "In our tests of HSE06 on 15 magnetic insulators, beside four in which it gave no value or didn't finish, the electronic permittivity was typically 6% from the measured one, and no crystal's mean error was much over 10%, except in two compounds of Eu, whose values were 20 and 51% too high."}, "notes": ["The indices and the reflectance, at normal incidence, hold well below the gap and above the vibrations, and the polarisability is by Clausius and Mossotti's relation. A single permittivity is a mean over directions, and the single index and the reflectance follow from the mean electronic permittivity. The principal indices are listed lowest first, and the birefringence is their spread.", "Tensors have x along a and y in the plane of a and b, and a Born tensor is that of the atom at its site's listed position, with a row for each direction of the field.", "The structure's stability wasn't tested in HSE06.", "The values leave out spin–orbit coupling.", "The remaining notes are on the crystal's structure and ground state.", "r²SCAN binds trivalent Yb too weakly, by about 0.6 eV for each Yb atom beyond its usual error, and divalent YbCl₂ by 0.4, in our tests against measurement. It also puts Yb's filled 4f levels too high, which narrows the gap of a compound of divalent Yb or closes it.", "Beside the open 4f shell of trivalent Ce, Eu or Yb, the gap in r²SCAN usually opens at the 4f levels, and was 4 to 8 times too narrow in our tests on five oxides.", "With spin–orbit coupling a gap in r²SCAN is usually too narrow, so it needn't be nearer the real one than the gap without.", "r²SCAN can choose the wrong magnetic order, or give one to a crystal that really has none."], "caution": "Some of these results are doubtful; see the notes after them.", "values": {"electronic_permittivity": 4.88, "refractive_index": 2.21, "principal_refractive_indices": [2.12, 2.251, 2.251], "birefringence": 0.131, "reflectance_below_the_gap": 0.142, "electronic_polarisability_Å3_per_formula_unit": 17.7, "electronic_permittivity_tensor": [[5.07, 0, 0], [0, 5.07, 0], [0, 0, 4.49]], "born_charges_e": [{"site": "Yb", "mean": 3.98, "tensor": [[3.58, 0, 0], [0, 3.58, 0], [0, 0, 4.77]]}, {"site": "Bi", "mean": 4.23, "tensor": [[4.94, 0, 0], [0, 4.94, 0], [0, 0, 2.79]]}, {"site": "O", "mean": -2.65, "tensor": [[-3.7, 0, 0], [0, -2.11, 0], [0, 0, -2.13]]}, {"site": "Cl", "mean": -1.84, "tensor": [[-1.85, 0, 0], [0, -1.85, 0], [0, 0, -1.83]]}]}, "structure": {"cell": {"a": 3.835, "c": 8.955}, "sites": [["Yb", "1a", 0, 0, 0], ["Bi", "2h", 0.5, 0.5, 0.2762], ["O", "4i", 0, 0.5, 0.1511], ["Cl", "1b", 0, 0, 0.5]], "relaxed_in": "r²SCAN", "starting_structure": "a measured one from the Crystallography Open Database"}, "ground_state": {"method": "r²SCAN", "program": "dft", "energy_above_hull_meV_per_atom": 0, "magnetic_order": "antiferromagnetic"}, "notes_on_the_results": {"notes": ["The field's k-mesh was a little too coarse. So HSE06's response is corrected by half of the change that PBEsol+U shows from that mesh to a converged one, since HSE06's electronic permittivity changed by about that share in our tests. Uncorrected, the mean electronic permittivity is 4.86.", "Where the gap without exact exchange is narrow or closed, as it is here, HSE06's electronic permittivity can be far off. In our test on PbS, as HSE06 relaxed it, it was 24% too low."]}, "run_times": {"this_property": ["HSE06 single point (16 atoms, 36 k-points, spin-polarised): 5.9 min on 16 vCPUs (Intel Xeon).", "HSE06 DFPT permittivity and Born charges with their ground state (16 atoms, 36 k-points, spin-polarised): 50 min on 32 vCPUs (Intel Xeon).", "PBEsol+U single point, 5 runs (16 atoms, spin-polarised): from 19 s (24 k-points, light settings) to 85 s (160 k-points) on 4 vCPUs, summing to 3.1 min.", "PBEsol+U search for the lowest filling of the orbitals, 2 runs (16 atoms, 8 k-points, spin-polarised, light settings): 14 to 23 s each on 4 vCPUs.", "PBEsol+U single point with band energies, 2 runs (16 atoms, 160 k-points, spin-polarised): 22 s (bands at 24 k-points) and 39 s (bands at 64 k-points) on 16 vCPUs (Intel Xeon).", "PBEsol+U DFPT permittivity and Born charges with their ground state, 2 runs (16 atoms, spin-polarised): 2.9 min (36 k-points) and 5.2 min (84 k-points, 504-point k-mesh for the field's response in a reduced basis) on 16 vCPUs (Intel Xeon).", "Together these used 31 vCPU-hours."]}}